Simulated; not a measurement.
{"formula": "InGaF4", "space_group": "C2/m", "property": "band gap under pressure", "method": {"name": "r²SCAN, from cells of slightly less and more volume with the shape and atoms relaxed, at 0 K", "program": "dft", "known_error": "In our tests of r²SCAN on nine mostly stiff crystals without moments, the gap's dE/d ln V was on average 1.0 eV from the measured one and its dE/dP 7 meV per GPa, though a soft crystal's error per GPa can be many times that."}, "notes": ["The remaining notes are on the crystal's structure and ground state.", "The gap of a halide in r²SCAN is typically 25 to 35% too narrow, by our tests."], "caution": "Some of these results are doubtful; see the notes after them.", "values": {"gap_slope_with_pressure_meV_per_GPa": null, "gap_slope_with_log_volume_eV": null, "least_direct_gap_slope_with_log_volume_eV": null, "hydrostatic_bulk_modulus_GPa": 39.9}, "structure": {"cell": {"a": 7.504, "b": 7.32, "c": 7.323, "beta": 120.02}, "sites": [["In", "4i", 0.2559, 0, 0.4855], ["Ga", "4e", 0.25, 0.25, 0], ["F", "4g", 0, 0.1964, 0], ["F", "4i", 0.2615, 0, 0.9225], ["F", "8j", 0.1016, 0.3097, 0.7172]], "relaxed_in": "r²SCAN", "starting_structure": "a calculated one from the Open Quantum Materials Database"}, "ground_state": {"method": "r²SCAN", "program": "dft", "energy_above_hull_meV_per_atom": 11, "band_gap_eV": 2.87, "magnetic_order": "none"}, "notes_on_the_results": {"notes": ["With 2% less and more volume (steps of 0.02 in ln V), and the shape and atoms relaxed, the pressure changes by +0.94 and −0.66 GPa, which is a bulk modulus of 39.9 GPa. Each 1% of volume changes a by 0.36%, b by 0.26% and c by 0.27%, and the angles too.", "The r²SCAN gap changes by −56 meV when squeezed and by +89 meV when stretched. Those make no single slope. The squeezed side alone gives a dE/d ln V of 2.80 eV and the stretched side 4.45, and neither counts as a result.", "The least direct gap changes by −69 meV when squeezed and by +111 meV when stretched. Those make no single slope. The squeezed side alone gives a dE/d ln V of 3.47 eV and the stretched side 5.53, and neither counts as a result.", "A small strain leads to a lower energy, so the structure may be unstable, and these results are for it with its symmetry kept.", "The remaining notes are on the crystal's structure and ground state.", "The crystal lies 11 meV per atom above another structure of this formula, one from OQMD in space group C2/c."]}, "run_times": {"this_property": ["r²SCAN relaxation in a fixed cell, 9 runs (12 atoms, 200 k-points): from 6 s (1 step) to 21 s (5 steps) on 16 vCPUs, summing to 1.9 min.", "r²SCAN single point with band energies, 3 runs (12 atoms): from 9 s (54 k-points, bands at 44 k-points) to 10 s (60 k-points, bands at 45 k-points) on 4 vCPUs (AMD EPYC), summing to 29 s.", "Together these used 32 vCPU-minutes."]}}